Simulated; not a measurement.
{"formula": "GaNbO4", "space_group": "P2/c", "property": "band gap", "method": {"name": "HSE06, without phonons or spin–orbit coupling, but for the values that name the coupling", "program": "dft"}, "notes": ["HSE06's band edges were sought on its k-mesh, at points where the ground state's bands lie at or near their edges, and where its own levels pointed to a narrower gap. So a place that symmetry doesn't fix is usually taken from those bands, and is only rough.", "Coordinates of k are in the reciprocal axes of the conventional cell."], "structure": {"cell": {"a": 4.612, "b": 5.575, "c": 4.95, "beta": 90.89}, "sites": [["Ga", "2e", 0, 0.1657, 0.25], ["Nb", "2f", 0.5, 0.6849, 0.25], ["O", "4g", 0.2287, 0.1135, 0.9224], ["O", "4g", 0.2717, 0.3862, 0.4205]], "relaxed_in": "r²SCAN", "starting_structure": "a calculated one from the Alexandria database"}, "values": {"band_gap_eV": 4.67, "gap_type": "indirect", "valence_top_at": "Γ", "conduction_bottom_at": "near k = (0.06, 0, −0.44)", "least_direct_gap_eV": 4.8, "least_direct_gap_at": "zone-boundary point k = (0, 0.5, 0)", "band_gap_with_spin_orbit_eV": 4.67}, "ground_state": {"method": "r²SCAN", "program": "dft", "energy_above_hull_meV_per_atom": 0, "band_gap_eV": 3.59, "magnetic_order": "none"}, "notes_on_the_results": {"notes": ["Spin–orbit coupling doesn't change the gap in r²SCAN on this structure, and so is taken not to change HSE06's."], "on_the_method": {"known_error": "In our tests on 35 oxides of early transition metals to which it gave over 4 eV, HSE06's gap was always wider than the measured one, mostly an edge of absorption, by 1.0 eV on average."}}, "run_times": {"this_property": ["HSE06 single point with band energies (12 atoms, 48 k-points, bands at 9 k-points): 14 s on 16 vCPUs (AMD EPYC).", "r²SCAN+SOC single point with band energies (12 atoms, 72 k-points, with a search for the band edges over many further k-points): 8 s on 16 vCPUs (AMD EPYC).", "Together these used 5.9 vCPU-minutes.", "Of these, the runs added for a study of the band edges with spin–orbit coupling (methods run: r²SCAN+SOC) used 2.1 vCPU-minutes.", "A calculation may also rest on runs that weren't added for it."]}}